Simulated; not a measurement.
{"formula": "Cu6MnTaS8", "space_group": "P-4m2", "property": "Bader charges", "method": {"name": "r²SCAN, with Bader's analysis of the density", "program": "our DFT code", "known_error": "In our tests on over 100 crystals, our DFT code's and VASP's mean charges of an element differed by 0.01 e in the median, and by about 0.3 e at most, in perchlorates, where our DFT code's match a calculation with all the electrons."}, "notes": ["Sites are numbered by element in the order of the structure's list, and are given only where an element's atoms differ by 0.05 e or more.", "A Bader charge is not an oxidation state: in a salt it's usually smaller, and in an alloy it also counts how the atoms share the space.", "Our own script averages the atoms' charges, and gives any maximum of the density on a bond between two like atoms of a non-metal or metalloid to those atoms.", "The values leave out spin–orbit coupling.", "The remaining notes are on the crystal's structure and ground state.", "r²SCAN can choose the wrong magnetic order, or give one to a crystal that really has none."], "caution": "The crystal's structure or ground state is in some doubt; see the notes after the results.", "structure": {"cell": {"a": 7.698, "c": 5.453}, "sites": [["Cu", "1a", 0, 0, 0], ["Cu", "1b", 0.5, 0.5, 0], ["Cu", "4i", 0.253, 0.253, 0.5], ["Mn", "1c", 0.5, 0.5, 0.5], ["Ta", "1d", 0, 0, 0.5], ["S", "4j", 0.245, 0, 0.2563], ["S", "4k", 0.27, 0.5, 0.268]], "relaxed_in": "r²SCAN", "starting_structure": "a calculated one, made by putting other elements into a structure from the Materials Project or the Crystallography Open Database and relaxing it with the learned potential PET-OMat"}, "values": {"mean_charges_e": {"Cu": 0.53, "Mn": 1.09, "Ta": 1.86, "S": -0.77}, "charges_of_unlike_sites_e": {"Cu1": 0.47, "Cu2": 0.59, "Cu3": 0.53, "S1": -0.82, "S2": -0.72}, "mean_basin_volumes_Å3": {"Cu": 13.8, "Mn": 9.7, "Ta": 12.9, "S": 27.2}}, "ground_state": {"method": "r²SCAN", "program": "our DFT code", "energy_above_hull_meV_per_atom": 19, "magnetic_order": "antiferromagnetic"}, "notes_on_the_results": {"notes": ["The remaining notes are on the crystal's structure and ground state.", "Without a U, the gap in r²SCAN of a compound with moments on an open d shell can be several times too narrow."]}, "run_times": {"this_property": ["Our DFT code, r²SCAN single point with Bader charges (32 atoms, 64 k-points, spin-polarised): 88 s on 16 vCPUs (AMD EPYC)."]}}